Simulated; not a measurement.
{"formula": "RaReH9", "space_group": "P6_3/mmc", "property": "electric field gradients and quadrupole couplings", "method": {"name": "r²SCAN", "program": "dft", "known_error": "In our tests on 74 crystals, 83 quadrupole couplings of various elements lay typically 10% from the measured ones, and within 25% four times in five, though small ones can be far off."}, "notes": ["The gradients are for atoms at rest. Vzz is the tensor's principal value of largest size. A coupling is the size of eQVzz/h, for the isotope's tabulated quadrupole moment Q (Stone, IAEA, INDC(NDS)-0833, 2021). A site's number counts its element's sites in the structure's order. The gradients are calculated with harder PAW data than usual, which can change the gradients at elements other than Re by about a tenth.", "Spin–orbit coupling is left out, which can move the gradients at and beside Re. In our tests it moved some heavy elements' by next to nothing, and Bi's in Bi₂Se₃ by over half.", "Our tests had no ²H.", "The remaining notes are on the crystal's structure and ground state.", "Nearly all the compounds of Ra from which the hull is built are copies of like elements' compounds, so a missing competing phase is likelier than usual.", "The gap in r²SCAN is typically 20 to 30% too narrow, by our tests.", "With spin–orbit coupling a gap in r²SCAN is usually too narrow, so it needn't be nearer the real one than the gap without."], "structure": {"cell": {"a": 5.315, "c": 9.908}, "sites": [["Ra", "2a", 0, 0, 0], ["Re", "2c", "1/3", "2/3", 0.25], ["H", "6h", 0.1531, 0.3062, 0.25], ["H", "12k", 0.4645, 0.929, 0.1293]], "relaxed_in": "r²SCAN", "starting_structure": "a guess, made by putting other elements into another crystal's structure, with its cell estimated from like compounds, by learned potentials and a fit to DFT's volumes"}, "values": {"sites": {"Ra": {"Vzz_1e21_V_per_m2": -6.96, "asymmetry": 0.0}, "Re": {"Vzz_1e21_V_per_m2": 3.63, "asymmetry": 0.0, "Vzz_axis": "along c", "isotope": "187Re", "quadrupole_coupling_size_MHz": 170, "highest_NQR_line_MHz": 51.1}, "H1": {"Vzz_1e21_V_per_m2": 1.36, "asymmetry": 0.22, "isotope": "2H", "quadrupole_coupling_size_MHz": 0.094, "highest_NQR_line_MHz": 0.076}, "H2": {"Vzz_1e21_V_per_m2": 1.17, "asymmetry": 0.16, "isotope": "2H", "quadrupole_coupling_size_MHz": 0.081, "highest_NQR_line_MHz": 0.064}}}, "ground_state": {"method": "r²SCAN", "program": "dft", "energy_above_hull_meV_per_atom": 0, "magnetic_order": "none"}, "notes_on_the_results": {"notes": ["By Löwdin's projections, Re's d orbitals hold 5.98 electrons, and dxy + dx²−y² − (dxz + dyz)/2 − dz² is +0.01, with z along the axis of Vzz. These counts move charge from anions to cations, so they compare only between sites with like neighbours, and to about 0.03 electron. A positive imbalance makes Vzz more positive, but uneven p orbitals, which aren't counted, often outweigh it."]}, "run_times": {"this_property": ["r²SCAN single point with electric field gradients (22 atoms, 196 k-points, 800 eV cutoff): 22 s on 4 vCPUs (Intel Xeon).", "r²SCAN single point (22 atoms, 196 k-points): 13 s on 4 vCPUs (Intel Xeon).", "Together these used 2.3 vCPU-minutes."]}}